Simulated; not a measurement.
{"formula": "LaTiBi3", "space_group": "Pbcm", "property": "plasma frequency and Fermi velocity", "method": {"name": "r²SCAN+rVV10", "program": "The DFT code and BoltzTraP2 26.3.1", "known_error": "In our tests on 28 metals, its plasma frequencies missed the measured ones by 13% in the median and were mostly too high, most of all in the magnets Fe and FeSn, at 1.7 and 2.6 times the measured."}, "notes": ["BoltzTraP2 interpolated the bands from 1155 irreducible k-points. The sums over the Fermi surface are at 300 K, without spin–orbit coupling. The plasma frequency is Drude's, unscreened. All electrons are taken to have one mean free path λ, which isn't calculated. Correlations that make electrons heavier are left out."], "values": {"plasma_frequency_eV": 3.61, "rms_fermi_velocity_1e5_m_per_s": 5.77, "resistivity_times_mean_free_path_1e-16_ohm_m2": 25.4, "lowest_plasma_frequency_eV": 1.04, "highest_plasma_frequency_eV": 4.67, "resistivity_times_mean_free_path_along_best_axis_1e-16_ohm_m2": 16.7, "resistivity_times_mean_free_path_along_worst_axis_1e-16_ohm_m2": 180}, "structure": {"cell": {"a": 13.77, "b": 6.563, "c": 6.359}, "sites": [["La", "4d", 0.1882, 0.0095, 0.25], ["Ti", "4c", 0.5885, 0.25, 0], ["Bi", "4c", 0.9974, 0.25, 0], ["Bi", "4d", 0.2741, 0.517, 0.25], ["Bi", "4d", 0.4303, 0.1046, 0.25]], "relaxed_in": "r²SCAN+rVV10", "starting_structure": "a calculated one from the Alexandria database"}, "ground_state": {"method": "r²SCAN+rVV10", "program": "dft", "energy_above_hull_meV_per_atom": 1, "magnetic_order": "none"}, "notes_on_the_results": {"notes": ["The plasma frequency is 4.67 eV along c, 4.03 along b and 1.04 along a, with a root mean square of 3.61. On their own k-mesh, these sums have 0.43 states per eV and atom at the Fermi level.", "The resistivity times λ is 16.7 × 10⁻¹⁶ Ω m² along c, 18.9 along b and 180 along a, with a harmonic mean of 25.4."]}, "run_times": {"this_property": ["r²SCAN+rVV10 single point with band energies, 10 runs (20 atoms, 72 k-points): from 13 s (bands at 36 k-points) to 2.5 min (bands at 578 k-points) on 16 vCPUs, summing to 11 min.", "BoltzTraP2, band interpolation and Boltzmann transport, 5 runs (20 atoms, 12 bands): from 4 s (75 irreducible k-points) to 18 s (1,155 irreducible k-points) on 4 vCPUs (AMD EPYC), summing to 41 s.", "Together these used 3.1 vCPU-hours."]}}